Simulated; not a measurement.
{"formula": "CH3Cl3Sn", "space_group": "Pnma", "property": "refractive index and optical absorption", "method": {"name": "r²SCAN+rVV10 by independent particles, moved to HSE06's gap, without excitons, local fields, phonons or spin–orbit coupling", "program": "dft", "known_error": "In our tests on three crystals of molecules or rare-gas atoms the refractive index was 6 to 9% too high, partly because their relaxed cells are denser than the measured ones."}, "notes": ["The onsets rest on HSE06's gap, which is too narrow in such crystals, and leave out excitons, which lower a real edge and so take back much of that error, or reverse it. In our two tests, that gap lay 0.3 and 0.4 eV above the measured edge of absorption.", "If this is a halide perovskite, its gap with the coupling is far too narrow: in our tests by 0.5 eV with germanium, and in static cubic cells by 1.1 to 2.1 with tin and 1.5 with lead.", "The remaining notes are on the crystal's structure and ground state.", "In a crystal of molecules, the gap in r²SCAN+rVV10 was typically 35 to 45% narrower than by G₀W₀ in our tests."], "values": {"refractive_index_at_long_wavelengths": 1.73, "electronic_permittivity": 2.98, "refractive_index_at_589_nm": 1.76, "refractive_index_at_589_nm_by_polarisation": {"along a": 1.78, "along b": 1.74, "along c": 1.75}, "birefringence_at_long_wavelengths": 0.026, "birefringence_at_589_nm": 0.032, "abbe_number": 34, "onset_of_direct_absorption_at_1_per_μm_eV": 5.1, "onset_above_band_gap_eV": 0.02, "onset_of_direct_absorption_at_10_per_μm_eV": 5.58, "direct_absorption_at_589_nm_per_μm": 0, "efficiency_of_an_ideal_solar_cell_0.5_μm_thick_by_direct_absorption_percent": 0.0}, "structure": {"cell": {"a": 6.317, "b": 9.497, "c": 10.169}, "sites": [["Sn", "4c", -0.0002, 0.25, 0.0249], ["C", "4c", 0.1647, 0.25, 0.477], ["H", "4c", 0.115, 0.25, 0.3746], ["H", "8d", 0.1127, 0.1555, 0.5278], ["Cl", "4c", 0.197, 0.25, 0.8322], ["Cl", "8d", 0.149, 0.0633, 0.1455]], "relaxed_in": "r²SCAN+rVV10", "starting_structure": "a measured one from the Crystallography Open Database"}, "ground_state": {"method": "r²SCAN+rVV10", "program": "dft", "energy_above_hull_meV_per_atom": 42, "magnetic_order": "none"}, "notes_on_the_results": {"notes": ["Every transition is moved up by 0.87 eV, which makes the least direct gap 5.08 eV, as in HSE06. That is also its band gap.", "The transition across r²SCAN+rVV10's least direct gap, at Γ, is allowed: its Kane energy 2|p|²/m is 2.09 eV, as a mean over polarisations (6.3 along a, 0.00 along b and 0.00 along c).", "Some polarisation reaches 1 per μm at 5.08 eV, and at 5.52 eV all of them do, a spread of 0.44 eV. By axis, it is first reached at 5.08 eV along a, 5.16 eV along b and 5.52 eV along c.", "Up to 12 eV, the mean ε₂, smoothed by 0.1 eV, has peaks of 2.4 at 6.1 eV, 5.4 at 8.1 eV and 4.5 at 9.8 eV.", "The remaining notes are on the crystal's structure and ground state.", "Its volume ends 6% smaller than in the measured structure from which it began. The calculation leaves out thermal and zero-point expansion."]}, "run_times": {"this_property": ["HSE06 single point with band energies (32 atoms, 12 k-points, bands at 6 k-points): 21 s on 16 vCPUs (AMD EPYC).", "r²SCAN+rVV10 single point with independent-particle optics (32 atoms, 45 k-points, 203 bands, k·p interpolation between the k-points): 35 s on 16 vCPUs (Intel Xeon).", "r²SCAN+rVV10 single point with independent-particle optics (32 atoms, 45 k-points, 1 k-point for the optics, 63 empty bands): 11 s on 16 vCPUs (AMD EPYC).", "Together these used 18 vCPU-minutes."]}}